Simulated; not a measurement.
{"material": "amorphous SiO₂/largely crystalline HfO₂ with an oxide layer of 50% Na and 50% Nb", "family": "dipole layers between amorphous silica and largely crystalline hafnia", "design": {"dopant": "Na", "codopant": "Nb", "share": 50}, "added_cations_1e14_per_cm2": {"Na": 3.63, "Nb": 3.63}, "method": "Learned potentials made this structure. NEP89 quenched the two films, and PET-MAD relaxed them, and then, with every mass set to 25 u, melted the middle of the stack at 5000 K, held it at 3200 K for 4.5 ps, cooled it to 1400 K in 9 ps and then to 100 K, and relaxed it. r²SCAN at 500 eV (PAW, Γ point, dipole correction) then relaxed it for up to 12 steps, towards 0.12 eV/Å. Atoms tagged 0 stayed where the potentials put them, and those tagged 2 moved as one body. The undoped stacks' and crystalline oxides' values were calculated beforehand in the DFT code, with the same PAW files. A threshold shift is the vacuum step of a blank, which is the same stack with a layer of HfO₂, less this stack's.", "check_against_measurements": "This method missed its check: for six elements, differences between mean shifts were 0.32 V off, where 0.25 was allowed and predicting no change gives 0.44. That supports a large change's direction, and not its size. The other quantities are unchecked. No measured shift was compared for Na. No measured shift was compared for Nb.", "limits": "There is no silicon channel, gate metal or fixed charge, and the layer was put at the interface by hand. The potentials have no explicit long-range electrostatics. PET-MAD's energies favour large dipoles more than r²SCAN's do, so it probably exaggerates differences between layers. The slab's free faces can set its gap. The melt's height is fixed by an assumed volume for each oxide, which the added thickness mostly repeats.", "note": "This is one small glass. Its step scatters from glass to glass by 0.6 to 1.2 V, depending on the layer, so only the mean of many is a prediction. A state's shares are as the DFT code divides it among the atoms, and another division would give other shares.", "zero_of_the_shifts": "The blank only adds HfO₂ to HfO₂, which should shift nothing, yet its vacuum step lies 0.26 ± 0.05 V from that of the stack with no layer, for an unknown cause. So the zero of these shifts is unsure by about that much, and those from the blank were mostly more negative than the measured ones.", "threshold_shift_of_all_cells_V": {"mean": -1.181, "standard_error": 0.086, "cells": 126, "mean_from_the_stack_with_no_layer": -0.92}, "r2SCAN": {"vacuum_step_hafnia_less_silica_eV": -0.866, "slab_gap_eV": 3.143, "highest_filled_state_shares": {"Si": 0.05, "O": 0.94, "Hf": 0.0, "Na": 0.01, "Nb": 0.0}, "lowest_empty_state_shares": {"Si": 0.01, "O": 0.31, "Hf": 0.01, "Na": 0.0, "Nb": 0.67}, "threshold_shift_V": -0.607, "largest_force_left_eV_per_angstrom": 0.118, "dopants": {"Na": {"effective_coordination_number": 3.52, "oxygen_bond_angstrom": 2.392, "share_of_its_oxygens_on_Si": 0.5, "share_of_its_oxygens_on_Hf": 0.38}, "Nb": {"effective_coordination_number": 4.33, "oxygen_bond_angstrom": 1.903, "share_of_its_oxygens_on_Si": 0.27, "share_of_its_oxygens_on_Hf": 0.4}}, "Si_O_Si_bridges": 45, "oxygens_on_one_Si": 6, "O_O_bonds": 0}, "structure_from_the_learned_potentials": {"cell_angstrom": [10.5, 10.5, 29.0], "elements": "Si Si O O O O O Si O O Si O O O Si O O O Si O O Si Si O O O O Si O O O O Si O Si O Si O Si O O O O O Si O Si Si Si O O Si Si O O O O O O Si O O O O O Si O Si Si O Si O O O O Hf O Hf Hf Hf O O O O O O Hf Hf Hf O O O Hf Hf Hf O O O O O Hf O O O O Hf Hf O O Hf O Hf O O O Hf Hf O O O Hf Hf O O Hf O Hf Hf O Hf O Hf O O O O O O O O O O O O Na Na O O O O O O O O Nb O Nb O Nb O Na Nb Na O", "tags": "00011101010000001100100100011011000111101101111110000000010110110001011022212212211211211212211211212222111122221212121212111122212211111111222211111111111111111111", "positions_angstrom": [[7.484, 8.54, 6.252], [7.099, 0.85, 6.24], [1.597, 6.34, 5.909], [6.033, 2.582, 11.355], [5.151, 5.046, 12.194], [8.145, 0.684, 11.356], [4.735, 9.194, 8.918], [10.114, 8.046, 12.78], [6.748, 2.186, 5.374], [0.269, 0.577, 11.014], [2.865, 2.581, 6.376], [6.34, 3.605, 7.484], [8.898, 7.745, 6.298], [1.711, 3.65, 5.94], [1.023, 4.974, 6.551], [5.766, 0.5, 7.14], [5.999, 7.587, 12.826], [8.161, 4.639, 12.078], [5.43, 6.338, 6.015], [4.28, 2.982, 5.736], [7.997, 2.924, 9.937], [6.027, 9.98, 8.39], [9.657, 0.68, 8.07], [10.053, 2.989, 11.439], [5.428, 6.012, 7.63], [2.886, 7.628, 7.866], [1.308, 4.886, 8.153], [4.754, 6.563, 12.683], [1.383, 6.37, 10.436], [9.919, 5.189, 6.359], [6.519, 0.48, 9.592], [3.654, 7.123, 11.599], [6.574, 5.019, 8.267], [10.076, 2.051, 8.865], [5.82, 3.424, 5.943], [1.804, 2.626, 10.26], [7.118, 1.682, 10.527], [3.872, 6.625, 14.044], [2.151, 7.542, 11.228], [6.456, 7.503, 5.585], [3.852, 1.05, 10.196], [9.717, 4.989, 9.865], [7.07, 8.876, 7.8], [9.919, 6.432, 12.665], [8.918, 3.966, 10.806], [6.371, 4.908, 9.868], [8.809, 5.468, 13.334], [5.405, 4.071, 10.916], [9.365, 10.241, 10.799], [3.097, 2.569, 7.976], [2.08, 8.963, 5.78], [1.762, 10.338, 6.61], [2.645, 7.499, 6.261], [8.332, 1.097, 7.26], [2.472, 10.2, 8.054], [7.482, 9.965, 5.44], [10.321, 6.966, 8.31], [2.413, 8.803, 10.222], [4.007, 6.961, 5.572], [0.484, 5.791, 9.235], [9.412, 8.58, 14.112], [2.395, 1.121, 5.856], [9.303, 10.055, 9.187], [4.07, 3.75, 10.092], [0.201, 0.15, 6.94], [9.241, 6.435, 7.188], [7.943, 5.784, 7.88], [0.334, 2.085, 10.335], [3.154, 8.936, 8.788], [1.254, 8.186, 12.452], [3.297, 2.385, 9.591], [5.884, 4.93, 5.287], [5.632, 4.03, 21.696], [5.635, 7.53, 21.69], [8.16, 0.537, 21.89], [0.145, 7.529, 19.571], [8.157, 7.535, 21.887], [4.376, 0.53, 23.273], [5.396, 0.515, 19.491], [9.626, 4.033, 23.285], [2.906, 7.527, 21.88], [2.667, 5.903, 16.302], [4.267, 2.242, 19.888], [0.385, 0.543, 21.692], [9.29, 4.118, 17.927], [1.523, 5.705, 20.026], [4.377, 4.028, 23.279], [8.072, 2.332, 18.356], [2.754, 9.322, 18.271], [5.666, 2.282, 23.653], [7.816, 6.294, 14.273], [0.381, 4.03, 21.702], [9.626, 7.533, 23.274], [8.06, 5.78, 18.484], [0.145, 4.033, 19.559], [3.226, 2.276, 23.708], [9.512, 9.243, 19.772], [9.529, 2.306, 19.777], [0.417, 9.285, 23.636], [4.11, 7.429, 17.831], [1.794, 9.281, 22.169], [0.384, 7.529, 21.692], [2.91, 0.533, 21.883], [3.227, 9.278, 23.694], [9.502, 5.772, 19.884], [0.115, 0.5, 19.542], [5.385, 4.012, 19.572], [4.281, 5.794, 19.784], [8.476, 5.788, 23.707], [9.629, 0.534, 23.277], [5.636, 0.54, 21.694], [1.79, 2.28, 22.182], [6.802, 4.088, 18.146], [5.665, 9.281, 23.641], [3.936, 0.578, 18.021], [7.042, 5.783, 22.179], [2.827, 2.257, 18.46], [8.157, 4.034, 21.899], [3.966, 3.944, 18.072], [3.227, 5.783, 23.705], [5.408, 7.512, 19.56], [7.044, 9.285, 22.177], [1.544, 2.266, 20.023], [6.789, 5.777, 20.082], [8.058, 9.213, 18.282], [6.787, 2.217, 19.97], [4.374, 7.528, 23.269], [1.789, 5.778, 22.181], [8.478, 9.284, 23.705], [2.784, 5.69, 18.378], [0.416, 5.785, 23.653], [7.042, 2.284, 22.184], [1.539, 9.342, 20.003], [7.946, 2.283, 16.255], [6.791, 9.345, 19.944], [5.255, 1.132, 15.453], [4.26, 9.228, 19.675], [7.717, 9.306, 16.145], [9.276, 7.466, 17.962], [1.587, 7.528, 18.2], [8.478, 2.283, 23.713], [5.665, 5.782, 23.645], [0.418, 2.28, 23.656], [2.906, 4.029, 21.896], [2.406, 0.192, 11.585], [0.234, 10.011, 15.898], [9.548, 4.367, 14.312], [5.711, 7.619, 15.596], [8.01, 1.391, 13.959], [9.403, 8.808, 11.5], [0.16, 1.706, 15.178], [6.688, 0.571, 17.836], [1.457, 0.5, 17.998], [6.809, 7.452, 18.143], [9.155, 2.525, 14.8], [1.489, 3.978, 18.034], [6.871, 0.609, 15.55], [2.785, 8.898, 16.074], [7.15, 8.147, 14.569], [6.597, 9.824, 13.955], [0.591, 4.892, 16.095], [3.746, 7.345, 15.838], [5.816, 9.659, 11.783], [9.199, 0.502, 18.016]]}, "structure_after_r2SCAN": {"cell_angstrom": [10.5, 10.5, 29.0], "elements": "Si Si O O O O O Si O O Si O O O Si O O O Si O O Si Si O O O O Si O O O O Si O Si O Si O Si O O O O O Si O Si Si Si O O Si Si O O O O O O Si O O O O O Si O Si Si O Si O O O O Hf O Hf Hf Hf O O O O O O Hf Hf Hf O O O Hf Hf Hf O O O O O Hf O O O O Hf Hf O O Hf O Hf O O O Hf Hf O O O Hf Hf O O Hf O Hf Hf O Hf O Hf O O O O O O O O O O O O Na Na O O O O O O O O Nb O Nb O Nb O Na Nb Na O", "tags": "00011101010000001100100100011011000111101101111110000000010110110001011022212212211211211212211211212222111122221212121212111122212211111111222211111111111111111111", "positions_angstrom": [[7.484, 8.54, 6.252], [7.099, 0.85, 6.24], [1.597, 6.34, 5.909], [6.092, 2.484, 11.356], [5.168, 4.868, 12.184], [8.229, 0.588, 11.323], [4.735, 9.194, 8.918], [10.219, 7.894, 12.734], [6.748, 2.186, 5.374], [0.355, 0.525, 10.977], [2.865, 2.581, 6.376], [6.34, 3.605, 7.484], [8.898, 7.745, 6.298], [1.711, 3.65, 5.94], [1.023, 4.974, 6.551], [5.766, 0.5, 7.14], [6.119, 7.323, 12.767], [8.189, 4.523, 12.057], [5.43, 6.338, 6.015], [4.28, 2.982, 5.736], [8.021, 2.85, 9.913], [6.027, 9.98, 8.39], [9.657, 0.68, 8.07], [10.088, 2.927, 11.41], [5.428, 6.012, 7.63], [2.886, 7.628, 7.866], [1.308, 4.886, 8.153], [4.809, 6.398, 12.61], [1.428, 6.324, 10.404], [9.919, 5.189, 6.359], [6.56, 0.422, 9.598], [3.76, 7.02, 11.499], [6.574, 5.019, 8.267], [10.076, 2.051, 8.865], [5.82, 3.424, 5.943], [1.84, 2.624, 10.248], [7.185, 1.598, 10.534], [3.883, 6.436, 13.931], [2.243, 7.459, 11.198], [6.456, 7.503, 5.585], [3.856, 0.992, 10.145], [9.727, 4.953, 9.853], [7.07, 8.876, 7.8], [9.987, 6.284, 12.59], [8.946, 3.893, 10.77], [6.411, 4.855, 9.866], [8.951, 5.263, 13.305], [5.465, 3.957, 10.889], [9.466, 10.16, 10.777], [3.097, 2.569, 7.976], [2.08, 8.963, 5.78], [1.762, 10.338, 6.61], [2.645, 7.499, 6.261], [8.332, 1.097, 7.26], [2.472, 10.2, 8.054], [7.482, 9.965, 5.44], [10.321, 6.966, 8.31], [2.448, 8.76, 10.233], [4.007, 6.961, 5.572], [0.481, 5.778, 9.231], [9.55, 8.414, 14.073], [2.395, 1.121, 5.856], [9.352, 10.019, 9.162], [4.144, 3.671, 10.044], [0.201, 0.15, 6.94], [9.241, 6.435, 7.188], [7.943, 5.784, 7.88], [0.387, 2.042, 10.314], [3.154, 8.936, 8.788], [1.362, 8.034, 12.46], [3.319, 2.341, 9.57], [5.884, 4.93, 5.287], [5.851, 3.541, 21.597], [5.853, 7.041, 21.59], [8.378, 0.048, 21.791], [0.356, 7.049, 19.481], [8.376, 7.046, 21.788], [4.594, 0.041, 23.174], [5.61, 0.049, 19.408], [9.844, 3.543, 23.186], [3.124, 7.038, 21.781], [2.873, 5.432, 16.205], [4.482, 1.77, 19.797], [0.604, 0.054, 21.593], [9.529, 3.649, 17.833], [1.745, 5.21, 19.924], [4.596, 3.539, 23.18], [8.291, 1.864, 18.284], [2.962, 8.856, 18.22], [5.884, 1.793, 23.554], [7.978, 6.045, 14.302], [0.6, 3.541, 21.603], [9.844, 7.044, 23.175], [8.29, 5.301, 18.387], [0.372, 3.554, 19.46], [3.445, 1.787, 23.609], [9.727, 8.772, 19.685], [9.747, 1.829, 19.687], [0.636, 8.796, 23.537], [4.309, 6.99, 17.742], [2.013, 8.792, 22.07], [0.602, 7.04, 21.592], [3.128, 0.044, 21.784], [3.446, 8.789, 23.595], [9.718, 5.293, 19.79], [0.328, 0.031, 19.447], [5.612, 3.538, 19.476], [4.501, 5.324, 19.677], [8.695, 5.299, 23.608], [9.848, 0.045, 23.178], [5.855, 0.051, 21.595], [2.009, 1.791, 22.083], [7.031, 3.608, 18.06], [5.884, 8.792, 23.542], [4.159, 0.09, 17.943], [7.26, 5.294, 22.079], [3.056, 1.782, 18.367], [8.376, 3.544, 21.8], [4.206, 3.467, 17.975], [3.446, 5.294, 23.606], [5.625, 7.038, 19.458], [7.263, 8.796, 22.078], [1.762, 1.785, 19.922], [7.009, 5.299, 19.974], [8.282, 8.733, 18.204], [7.004, 1.749, 19.893], [4.593, 7.038, 23.169], [2.008, 5.288, 22.082], [8.697, 8.795, 23.606], [3.008, 5.208, 18.283], [0.635, 5.296, 23.554], [7.26, 1.795, 22.085], [1.747, 8.867, 19.911], [8.174, 1.899, 16.185], [7.012, 8.878, 19.833], [5.438, 0.869, 15.404], [4.483, 8.75, 19.606], [7.808, 8.928, 16.095], [9.491, 7.009, 17.877], [1.804, 7.037, 18.132], [8.697, 1.794, 23.613], [5.884, 5.293, 23.546], [0.636, 1.791, 23.556], [3.125, 3.54, 21.797], [2.521, 0.165, 11.658], [0.482, 9.755, 15.818], [9.692, 4.112, 14.208], [5.78, 7.281, 15.51], [8.139, 1.109, 13.861], [9.543, 8.716, 11.456], [0.334, 1.44, 14.939], [6.896, 0.19, 17.751], [1.666, 0.033, 17.906], [7.022, 6.974, 18.036], [9.291, 2.239, 14.676], [1.724, 3.494, 17.937], [7.034, 0.292, 15.501], [2.872, 8.5, 16.043], [7.239, 7.842, 14.548], [6.732, 9.539, 13.917], [0.903, 4.321, 15.948], [3.842, 6.964, 15.777], [6.107, 9.375, 11.727], [9.416, 0.023, 17.909]]}, "run_times": ["melt and quench of 2 cells with the learned potential PET-MAD, 64 runs (164 atoms): 2,143 to 8,063 s each on 4 vCPUs (AMD EPYC, Intel Xeon).", "r²SCAN relaxation, 127 runs (164 atoms): 98 to 1,112 s each on 16 vCPUs (AMD EPYC, Intel Xeon).", "HSE06 single point, 3 runs (164 atoms): 463 to 929 s each on 16 vCPUs (AMD EPYC, Intel Xeon)."]}